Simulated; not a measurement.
{"formula": "YAuZnIn", "space_group": "F-43m", "property": "relaxed structure and formation energy", "method": {"name": "r²SCAN", "program": "dft", "known_error": "On alloys and other crystals with few anions or none in our tests, it missed measured formation enthalpies by 0.05 eV per atom and volumes by 1.5% on average. Its competing phases and elements may have used any of our builds. Put on one zero, their energies agreed within 0.13 meV per atom in nine of ten, but about one magnetic run in fifty ended in another state."}, "notes": ["A learned potential took the relaxation's first steps, and DFT finished it. No distortion of lower symmetry was looked for, except any that an order of spins or orbitals brings, so the crystal may be unstable against one.", "The values with spin–orbit coupling rest on a further run, with no atom moved. All the others leave it out.", "The hull is built from a list of measured and predicted phases of these elements, in the same method. Most of those were relaxed by a learned potential and then loosely by DFT, which in a few left the potential's cell as it was.", "In our tests the cohesive energies of 22 transition metals missed by 0.4 eV per atom on average, and a compound carries its elements' errors in proportion.", "The states at the Fermi level are averaged over about 0.1 eV.", "Our list of phases has no other structure of this formula, so none was compared."], "values": {"formation_energy_eV_per_atom": -0.58, "energy_above_hull_meV_per_atom": 95, "cohesive_energy_eV_per_atom": 3.43, "band_gap_eV": 0.0, "states_at_fermi_level_per_eV_per_atom": 0.27, "unenhanced_sommerfeld_coefficient_mJ_per_K2_per_mol_of_atoms": 0.65, "density_g_per_cm3": 9.5, "volume_Å3_per_atom": 20.37, "magnetic_order": "none", "formation_energy_with_spin_orbit_eV_per_atom": -0.589, "band_gap_with_spin_orbit_eV": 0.0, "states_at_fermi_level_with_spin_orbit_per_eV_per_atom": 0.28, "dimensions_of_bonding": 3, "is_polar": false, "nearest_neighbours_Å": {"Au–In": 2.98, "Y–Au": 2.98, "Y–Zn": 2.98}, "neighbours": {"Y": "4 Au at 2.98 Å, 4 Zn at 2.98 Å and 6 In at 3.44 Å", "Au": "4 In at 2.98 Å, 4 Y at 2.98 Å and 6 Zn at 3.44 Å", "Zn": "4 Y at 2.98 Å, 4 In at 2.98 Å and 6 Au at 3.44 Å", "In": "4 Au at 2.98 Å, 4 Zn at 2.98 Å and 6 Y at 3.44 Å"}, "lowest_mixture_of_other_formulas": [{"formula": "YAuIn", "space_group": "P-62m", "share_of_atoms": 0.656, "formation_energy_eV_per_atom": -0.868, "structure_is_from": "the Materials Project"}, {"formula": "Y2Zn17", "space_group": "R-3m", "share_of_atoms": 0.148, "formation_energy_eV_per_atom": -0.283, "structure_is_from": "the Materials Project"}, {"formula": "Y2Au2Zn15", "space_group": "R-3m", "share_of_atoms": 0.148, "formation_energy_eV_per_atom": -0.324, "structure_is_from": "Alexandria"}, {"formula": "AuIn2", "space_group": "Fm-3m", "share_of_atoms": 0.047, "formation_energy_eV_per_atom": -0.312, "structure_is_from": "the Materials Project"}], "energy_above_that_mixture_meV_per_atom": 95}, "structure": {"cell": {"a": 6.882}, "sites": [["Y", "4a", 0, 0, 0], ["Au", "4c", 0.25, 0.25, 0.25], ["Zn", "4d", 0.75, 0.75, 0.75], ["In", "4b", 0.5, 0.5, 0.5]], "relaxed_in": "r²SCAN", "before_relaxation": {"source": "a calculated one from the Alexandria database", "space_group": "F-43m", "cell": {"a": 6.951}, "sites": [["Y", "4a", 0, 0, 0], ["Au", "4c", 0.25, 0.25, 0.25], ["Zn", "4d", 0.75, 0.75, 0.75], ["In", "4b", 0.5, 0.5, 0.5]]}}, "notes_on_the_results": {"notes": ["The formation energy is relative to hcp Y (ferromagnetic in r²SCAN, unlike the real metal; the moments lower that metal by about 40 meV per Y atom), fcc Au, hcp Zn and tetragonal In.", "No lower state came from starting with parallel spins."]}, "run_times": {"relaxation_and_ground_state": ["The learned potential PET-MAD, first guess at the structure, which DFT may not use (4 atoms): 11 s on 4 vCPUs (Intel Xeon).", "r²SCAN single point, 4 runs (4 atoms): from 5 s (7×7×7 k-mesh, light settings) to 7 s (7×7×7 k-mesh, spin-polarised, light settings) on 4 vCPUs (AMD EPYC), summing to 24 s.", "r²SCAN relaxation, 2 runs (4 atoms, 4 steps): 9 s (8×8×8 k-mesh) and 18 s (14×14×14 k-mesh) on 4 vCPUs (AMD EPYC).", "r²SCAN single point with band energies (4 atoms, 8×8×8 k-mesh, bands at 108 k-points): 11 s on 4 vCPUs (AMD EPYC).", "r²SCAN single point with density of states (4 atoms, 12×12×12 k-mesh): 13 s on 4 vCPUs (AMD EPYC).", "r²SCAN+SOC single point with density of states (4 atoms, 12×12×12 k-mesh): 11 s on 16 vCPUs (Intel Xeon).", "Together these used 8.7 vCPU-minutes."]}}